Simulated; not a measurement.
{"layers_of": "EtCp", "formula": "C7H9", "series": "Only the coverage changes.", "abbreviations": {"EtCp": "ethylcyclopentadienyl, C7H9"}, "face": "Ir(100)", "about": "Part of a network of reactions for the thermal atomic layer deposition of Ir on itself. The slab was cut from the crystal at rev-vdW-DF2's lattice (a = 3.859 Å), and is 7.7 Å thick, with its lowest 60% of atoms held. In rev-vdW-DF2 its surface energy is 22% above that of the lowest face that was tried, (111). In rev-vdW-DF2's tests of this slab with Cl, CO and an adatom, a finer k-mesh than the energies' moved an energy of adsorption by up to 0.009 eV (0.5%), a wider cell (where the site was the same) by 0.02 eV (0.9%), and more held layers by 0.06 eV (3.3%), where the percentages are of those energies' mean size. This face is as it was cut. A real clean Ir(100) takes on a denser, nearly hexagonal top layer, which many adsorbates undo, and which wasn't calculated.", "method": "Plane-wave PAW DFT in our DFT code. rev-vdW-DF2 made the structures and vibrations, from starts that learned potentials proposed, and r²SCAN+rVV10, optB88-vdW and RPBE are single points on those structures. optB88-vdW is close kin to rev-vdW-DF2, so their agreement shows little. RPBE has no dispersion, so it binds large fragments too weakly, to the slab and to each other. A star marks what is adsorbed. Energies are electronic, with no zero-point energy unless they say so. PET-MAD ran with D3 dispersion. The slab is Ir125, with its lowest 75 atoms held, in a cell of 1.86 nm² by 27.5 Å, with a dipole correction. Its k-mesh is 2×2 shifted for structures and 3×3 shifted for energies, which are extrapolated from a Gaussian smearing of 0.2 eV. Each energy had a search for lower electronic states. rev-vdW-DF2's also tested for a magnet, and the other methods have spin only where it found one. Each layer is the lowest that was found with every copy whole and touching the slab, and with no atom of the slab over about 1.8 Å from its site. It has to repeat with the cell, so an order that doesn't fit is missed. Copies may not come within bonding distance, of about 1.25 single bonds, except by metal, Si or B atoms, or as bare P. Nothing here tests a layer against breaking up, or against a compound of the film. The cell holds only a few copies, and some counts can't pack evenly in it. So where the binding jumps, and by how much, depends on the cell as well as on the ligand. ", "known_errors": ["Against 9 binding energies of H, O and small molecules on Ru, Rh and Ir, derived from measurements, the mean absolute error was 0.33 eV (29% of the mean size) in rev-vdW-DF2, 0.49 (43%) in r²SCAN+rVV10, 0.33 (29%) in optB88-vdW and 0.29 (25%) in RPBE. In rev-vdW-DF2, all of them were too strong. RPBE's error is mostly that of NH₃ and two alkanes, which it binds too weakly or not at all. In rev-vdW-DF2, 7 differences between them of over 0.2 eV (0.61 on average) were 25% off, and 100% had the right sign. So rev-vdW-DF2 missed our pass mark (0.2 eV and 25%, with differences under 50% off and 85% right in sign). Trends between faces are barely tested. No measured case had a halogen, a precursor or a large ligand, or was on Mo or a compound.", "Against the 7 densest layers seen in vacuum on Ru and Rh, the mean absolute error was 0.10 of a layer (17% of the mean size) in rev-vdW-DF2, 0.14 (23%) in r²SCAN+rVV10, 0.10 (17%) in optB88-vdW and 0.08 (14%) in RPBE. Ours end where one more molecule binds by under 30 kT, partly at assumed temperatures, and Cl's and Br's were 56% and 31% too dense in rev-vdW-DF2, though slow sticking may limit the measured ones. Against 2 measured falls of binding with coverage on Ru, the mean absolute error was 0.18 eV (41% of the mean size) in rev-vdW-DF2, 0.15 (34%) in r²SCAN+rVV10, 0.18 (40%) in optB88-vdW and 0.07 (16%) in RPBE. So rev-vdW-DF2 met our pass mark (20% in the layers, and 0.2 eV and 50% in the falls). No measured case was of a large ligand, or on Mo or a compound.", "For 42 random fragments and faces, a search twice as long from another seed differed by 0.010 eV a copy on average over 216 counts (4% of their mean change with coverage), and 0.24 at worst, where no atom of the slab had moved by over 0.8 Å. Where one had, it was 0.037 eV a copy on average over 69 counts (11% of their mean change with coverage), and 0.23 at worst.", "In 54 random cases with no spin in the narrower cells, VASP's r²SCAN+rVV10 gave the changes in a copy's mean energy with coverage within 0.011 eV of this program's on average (2.4% of their mean size), and 0.05 eV at worst."], "search": "At each count the learned potential PET-MAD began 80 to 96 relaxations, of ordered and random arrangements and of changes to the lowest. Another learned potential also ranked the lowest, with short anneals. DFT relaxed up to 5 of each count, and a lower one may exist.", "reaction": "7 CH4(g) → (EtCp)* + 9.5 H2(g)", "how_to_read": "A further copy's energy is the mean for those added since the row before. Structures have z from the clean slab's highest atom, and leave out H. Distances between copies leave out H.", "clean_face_in_rev-vdW-DF2": {"sides_Å": [[13.64, 0.0], [0.0, 13.64]], "repeats_of_its_smallest_cell": 25, "work_function_eV": 5.81, "highest_atoms_Å": "Ir 1.36 1.36 -1.82; Ir 1.36 4.09 -1.82; Ir 1.36 6.82 -1.82; Ir 1.36 9.55 -1.82; Ir 1.36 12.28 -1.82; Ir 4.09 1.36 -1.82; Ir 4.09 4.09 -1.82; Ir 4.09 6.82 -1.82; Ir 4.09 9.55 -1.82; Ir 4.09 12.28 -1.82; Ir 6.82 1.36 -1.82; Ir 6.82 4.09 -1.82; Ir 6.82 6.82 -1.82; Ir 6.82 9.55 -1.82; Ir 6.82 12.28 -1.82; Ir 9.55 1.36 -1.82; Ir 9.55 4.09 -1.82; Ir 9.55 6.82 -1.82; Ir 9.55 9.55 -1.82; Ir 9.55 12.28 -1.82; Ir 12.28 1.36 -1.82; Ir 12.28 4.09 -1.82; Ir 12.28 6.82 -1.82; Ir 12.28 9.55 -1.82; Ir 12.28 12.28 -1.82; Ir 0.00 0.00 0.00; Ir 0.00 2.73 0.00; Ir 0.00 5.46 0.00; Ir 0.00 8.19 0.00; Ir 0.00 10.91 0.00; Ir 2.73 0.00 0.00; Ir 2.73 2.73 0.00; Ir 2.73 5.46 0.00; Ir 2.73 8.19 0.00; Ir 2.73 10.91 0.00; Ir 5.46 0.00 0.00; Ir 5.46 2.73 0.00; Ir 5.46 5.46 0.00; Ir 5.46 8.19 0.00; Ir 5.46 10.91 0.00; Ir 8.19 0.00 0.00; Ir 8.19 2.73 0.00; Ir 8.19 5.46 0.00; Ir 8.19 8.19 0.00; Ir 8.19 10.91 0.00; Ir 10.91 0.00 0.00; Ir 10.91 2.73 0.00; Ir 10.91 5.46 0.00; Ir 10.91 8.19 0.00; Ir 10.91 10.91 0.00"}, "layers": [{"copies": 1, "per_nm²": 0.5, "each_further_copy_eV": {"rev-vdW-DF2": 3.85, "r²SCAN+rVV10": 4.36, "optB88-vdW": 3.96, "RPBE": 6.36, "range": "2.51 eV, 54% of their mean size (0.51 eV without RPBE)", "signs": "agree"}, "in_rev-vdW-DF2": {"copies_by_their_bonds": {"C to 1 Ir (×5)": 1}, "bonds_to_the_slab_Å": {"C–Ir": "2.14 to 2.32"}, "mean_bader_charge_e": -0.08, "work_function_eV": 5.09, "largest_move_of_a_slab_atom_Å": 0.13, "structure_Å": "C 4.51 1.69 4.47; C 4.81 1.47 2.98; C 4.57 2.73 2.19; C 5.51 3.82 2.15; C 4.81 5.11 2.05; C 3.34 4.81 2.01; C 3.20 3.31 2.04"}}, {"copies": 2, "per_nm²": 1.1, "each_further_copy_eV": {"rev-vdW-DF2": 3.97, "r²SCAN+rVV10": 4.47, "optB88-vdW": 4.05, "RPBE": 6.77, "range": "2.80 eV, 58% of their mean size (0.50 eV without RPBE)", "signs": "agree"}, "mean_of_all_copies_eV": {"rev-vdW-DF2": 3.91, "r²SCAN+rVV10": 4.41, "optB88-vdW": 4.01, "RPBE": 6.57}, "in_rev-vdW-DF2": {"copies_by_their_bonds": {"C to 1 Ir (×5)": 2}, "bonds_to_the_slab_Å": {"C–Ir": "2.14 to 2.31"}, "to_the_nearest_other_copy_Å": "4.04", "mean_bader_charge_e": -0.16, "work_function_eV": 4.61, "largest_move_of_a_slab_atom_Å": 0.15, "structure_Å": "C 1.97 4.08 3.36; C 2.06 5.58 3.09; C 3.12 6.03 2.09; C 4.48 5.44 2.14; C 5.47 6.47 2.14; C 4.81 7.79 2.04; C 3.33 7.53 2.00; C 4.32 14.38 3.46; C 3.99 12.94 3.04; C 2.74 12.76 2.22; C 1.65 13.70 2.16; C 0.36 13.00 2.04; C 0.66 11.53 2.00; C 2.16 11.39 2.04"}}, {"copies": 3, "per_nm²": 1.6, "each_further_copy_eV": {"rev-vdW-DF2": 3.99, "r²SCAN+rVV10": 4.51, "optB88-vdW": 4.07, "RPBE": 6.7, "range": "2.71 eV, 56% of their mean size (0.52 eV without RPBE)", "signs": "agree"}, "mean_of_all_copies_eV": {"rev-vdW-DF2": 3.93, "r²SCAN+rVV10": 4.45, "optB88-vdW": 4.03, "RPBE": 6.61}, "in_rev-vdW-DF2": {"copies_by_their_bonds": {"C to 1 Ir (×5)": 3}, "bonds_to_the_slab_Å": {"C–Ir": "2.12 to 2.31"}, "to_the_nearest_other_copy_Å": "3.73 to 3.81", "mean_bader_charge_e": -0.2, "work_function_eV": 4.22, "largest_move_of_a_slab_atom_Å": 0.15, "structure_Å": "C 1.04 4.89 3.47; C 1.44 6.30 3.05; C 2.71 6.42 2.23; C 3.75 5.43 2.17; C 5.07 6.08 2.04; C 4.83 7.56 2.00; C 3.33 7.75 2.04; C 2.72 15.22 3.31; C 2.95 13.72 3.14; C 2.14 13.02 2.05; C 0.64 13.24 2.04; C -0.01 11.92 2.15; C 0.99 10.89 2.14; C 2.33 11.52 2.02; C 11.34 2.35 4.48; C 11.63 2.67 3.01; C 10.55 2.14 2.07; C 10.30 0.65 2.00; C 8.81 0.44 2.04; C 8.19 1.78 2.14; C 9.21 2.78 2.13"}}, {"copies": 4, "per_nm²": 2.1, "each_further_copy_eV": {"rev-vdW-DF2": 4.1, "r²SCAN+rVV10": 4.66, "optB88-vdW": 4.17, "RPBE": 6.93, "range": "2.83 eV, 57% of their mean size (0.56 eV without RPBE)", "signs": "agree"}, "mean_of_all_copies_eV": {"rev-vdW-DF2": 3.98, "r²SCAN+rVV10": 4.5, "optB88-vdW": 4.06, "RPBE": 6.69}, "in_rev-vdW-DF2": {"copies_by_their_bonds": {"C to 1 Ir (×5)": 4}, "bonds_to_the_slab_Å": {"C–Ir": "2.13 to 2.31"}, "to_the_nearest_other_copy_Å": "3.73 to 3.96", "mean_bader_charge_e": -0.25, "work_function_eV": 3.95, "largest_move_of_a_slab_atom_Å": 0.15, "structure_Å": "C 1.89 4.11 3.36; C 2.04 5.61 3.10; C 3.10 6.03 2.09; C 4.45 5.41 2.15; C 5.46 6.43 2.14; C 4.83 7.76 2.03; C 3.34 7.52 1.99; C 11.69 6.65 3.49; C 10.26 6.94 3.06; C 10.06 8.18 2.21; C 10.98 9.28 2.15; C 10.26 10.56 2.04; C 8.79 10.24 2.00; C 8.68 8.74 2.03; C 4.35 14.37 3.46; C 4.01 12.94 3.05; C 2.76 12.77 2.22; C 1.67 13.71 2.16; C 0.38 13.01 2.04; C 0.68 11.54 2.00; C 2.18 11.40 2.04; C 11.31 2.40 4.48; C 11.65 2.64 3.00; C 10.56 2.14 2.06; C 10.30 0.65 2.00; C 8.81 0.45 2.03; C 8.19 1.79 2.15; C 9.22 2.78 2.13"}}, {"copies": 5, "per_nm²": 2.7, "each_further_copy_eV": {"rev-vdW-DF2": 4.45, "r²SCAN+rVV10": 4.97, "optB88-vdW": 4.59, "RPBE": 7.39, "range": "2.94 eV, 55% of their mean size (0.52 eV without RPBE)", "signs": "agree"}, "mean_of_all_copies_eV": {"rev-vdW-DF2": 4.07, "r²SCAN+rVV10": 4.59, "optB88-vdW": 4.17, "RPBE": 6.83}, "in_rev-vdW-DF2": {"copies_by_their_bonds": {"C to 1 Ir (×5)": 5}, "bonds_to_the_slab_Å": {"C–Ir": "2.14 to 2.43"}, "to_the_nearest_other_copy_Å": "3.74", "mean_bader_charge_e": -0.3, "work_function_eV": 3.75, "largest_move_of_a_slab_atom_Å": 0.09, "structure_Å": "C 8.82 14.26 4.50; C 8.55 14.59 3.03; C 8.92 13.45 2.10; C 8.12 12.22 2.11; C 8.97 11.05 2.09; C 10.38 11.50 2.01; C 10.36 13.01 2.01; C 6.10 8.81 4.50; C 5.82 9.14 3.02; C 6.19 7.99 2.10; C 5.39 6.76 2.11; C 6.24 5.60 2.09; C 7.65 6.05 2.01; C 7.63 7.56 2.01; C 3.36 3.34 4.50; C 3.09 3.68 3.03; C 3.46 2.53 2.10; C 2.66 1.30 2.11; C 3.51 0.14 2.09; C 4.93 0.59 2.01; C 4.90 2.10 2.01; C 0.63 11.53 4.50; C 0.36 11.86 3.03; C 0.73 10.72 2.10; C -0.07 9.49 2.11; C 0.78 8.32 2.09; C 2.20 8.78 2.01; C 2.17 10.29 2.01; C 11.54 6.07 4.50; C 11.28 6.40 3.03; C 11.65 5.26 2.10; C 10.85 4.03 2.11; C 11.69 2.87 2.09; C 13.11 3.32 2.01; C 13.09 4.83 2.01"}}, {"copies": 6, "per_nm²": 3.2, "each_further_copy_eV": {"rev-vdW-DF2": 8.46, "r²SCAN+rVV10": 9.06, "optB88-vdW": 8.53, "RPBE": 12.36, "range": "3.90 eV, 41% of their mean size (0.60 eV without RPBE)", "signs": "agree"}, "mean_of_all_copies_eV": {"r²SCAN+rVV10": 5.34, "optB88-vdW": 4.89, "RPBE": 7.75}, "in_rev-vdW-DF2": {"copies_by_their_bonds": {"C to 1 Ir (×5)": 4, "C to 1 Ir (×4); C to 2 Ir": 1, "C to 1 Ir (×4)": 1}, "bonds_to_the_slab_Å": {"C–Ir": "2.04 to 2.37"}, "to_the_nearest_other_copy_Å": "2.61 to 3.13", "mean_bader_charge_e": -0.33, "work_function_eV": 3.58, "largest_move_of_a_slab_atom_Å": 0.46, "structure_Å": "C 5.38 5.33 4.53; C 4.89 5.38 3.07; C 5.94 4.93 2.07; C 7.22 5.66 2.05; C 8.33 4.76 2.09; C 7.83 3.37 2.02; C 6.34 3.48 2.10; C 9.48 12.87 4.44; C 9.33 13.30 2.97; C 10.56 12.99 2.17; C 11.15 11.63 2.01; C 12.64 11.83 2.11; C 12.94 13.30 2.02; C 11.63 13.95 2.13; C 5.53 1.00 4.76; C 6.16 0.67 3.40; C 5.12 0.70 2.30; C 4.24 1.90 2.05; C 2.85 1.37 1.84; C 2.89 -0.11 2.00; C 4.31 -0.47 2.14; C -0.18 8.30 4.54; C -0.68 8.57 3.11; C 0.46 8.79 2.11; C 1.66 7.92 2.08; C 2.87 8.70 2.09; C 2.51 10.14 1.99; C 1.03 10.19 2.13; C 14.95 3.58 4.41; C 15.09 4.26 3.04; C 13.80 4.24 2.27; C 12.98 5.41 2.12; C 11.56 5.01 1.98; C 11.54 3.50 1.97; C 12.98 3.06 2.07; C 8.31 8.54 4.52; C 8.78 8.25 3.09; C 7.86 8.85 2.03; C 6.34 8.66 2.02; C 5.72 10.01 2.08; C 6.76 10.99 2.04; C 8.05 10.34 1.99"}}, {"copies": 7, "per_nm²": 3.8, "each_further_copy_eV": {"rev-vdW-DF2": 8.4, "r²SCAN+rVV10": 9.05, "optB88-vdW": 8.45, "RPBE": 11.29, "range": "2.89 eV, 31% of their mean size (0.65 eV without RPBE)", "signs": "agree"}, "mean_of_all_copies_eV": {"rev-vdW-DF2": 5.32, "r²SCAN+rVV10": 5.87, "optB88-vdW": 5.4, "RPBE": 8.26}, "in_rev-vdW-DF2": {"copies_by_their_bonds": {"C to 1 Ir (×5)": 3, "C to 1 Ir (×2); C to 2 Ir (×3)": 1, "C to 1 Ir (×4); C to 2 Ir": 1, "C to 1 Ir (×3); C to 2 Ir (×2)": 1, "C to 1 Ir": 1}, "bonds_to_the_slab_Å": {"C–Ir": "2.07 to 2.48"}, "to_the_nearest_other_copy_Å": "2.62 to 3.22", "mean_bader_charge_e": -0.34, "work_function_eV": 3.67, "largest_move_of_a_slab_atom_Å": 0.22, "structure_Å": "C 0.05 9.73 4.70; C -0.60 10.47 3.52; C -0.04 9.96 2.19; C 0.00 8.48 2.01; C 1.40 8.08 1.89; C 2.25 9.25 1.90; C 1.32 10.44 1.93; C 10.80 14.24 4.48; C 11.07 14.54 3.00; C 10.39 13.56 2.06; C 11.07 12.28 1.98; C 10.14 11.18 2.02; C 8.76 11.74 1.99; C 8.92 13.25 1.99; C 7.97 3.25 4.61; C 8.54 2.89 3.24; C 7.63 3.26 2.08; C 6.37 2.51 2.06; C 5.24 3.40 2.09; C 5.71 4.78 1.99; C 7.19 4.69 2.02; C 1.86 4.29 4.64; C 2.51 5.03 3.45; C 1.96 4.57 2.09; C 0.48 4.90 1.97; C -0.25 3.62 2.08; C 0.66 2.53 2.09; C 2.04 3.06 1.97; C 2.62 12.89 4.59; C 2.21 13.41 3.20; C 3.21 13.05 2.10; C 3.72 11.64 2.02; C 5.21 11.65 1.98; C 5.61 13.06 2.07; C 4.42 13.87 2.06; C 10.65 6.50 4.67; C 11.46 5.96 3.48; C 10.87 6.44 2.16; C 10.73 7.92 1.99; C 9.30 8.23 1.95; C 8.54 7.00 1.91; C 9.53 5.88 1.92; C 5.43 5.58 6.00; C 4.66 6.86 5.65; C 5.18 7.55 4.43; C 6.37 8.39 4.39; C 6.49 8.92 3.14; C 5.39 8.45 2.28; C 4.62 7.57 3.17"}}], "denser_layers": "The search stopped once further copies bound over 3.5 eV more weakly than a lone one on PET-MAD. Beyond 5 in the cell further copies bind over 3.5 eV more weakly than a lone one in rev-vdW-DF2, so those rows are forced packings. A real layer may saturate well before that.", "whether_the_methods_agree_on_further_copies": {"margin_eV": 0.05, "on_each_member's_sign": {"agree": 7, "disagree": 0}, "on_each_pair's_order": {"agree": 19, "disagree": 0, "too_close_to_tell": 2}}, "run_times": ["a search for a fragment's layers with the learned potential PET-MAD (237 atoms): 6,025 s on 16 vCPUs (AMD EPYC).", "anneals by molecular dynamics, and relaxations with a learned potential, and not DFT, 7 runs (141 to 237 atoms): 96 to 154 s each on one shared H100.", "relaxations with a learned potential, and not DFT, 7 runs (141 to 237 atoms): 2 to 3 s each on one shared H100.", "rev-vdW-DF2 relaxation of a slab in our DFT code, 30 runs (125 to 237 atoms): 125 to 2,235 s each on 16 vCPUs (AMD EPYC, Intel Xeon).", "a run of our DFT code that needed more memory, 5 runs (125 to 189 atoms): 365 to 614 s each on 16 vCPUs (AMD EPYC, Intel Xeon).", "rev-vdW-DF2 single point on a slab in our DFT code, with a search for lower electronic states, 8 runs (125 to 237 atoms): 446 to 1,316 s each on 32 vCPUs (AMD EPYC, Intel Xeon).", "r²SCAN+rVV10 single point on a slab in our DFT code, with a search for lower electronic states, 5 runs (125 to 189 atoms): 524 to 1,067 s each on 16 vCPUs (AMD EPYC, Intel Xeon).", "optB88-vdW single point on a slab in our DFT code, with a search for lower electronic states, 5 runs (125 to 189 atoms): 178 to 466 s each on 16 vCPUs (AMD EPYC, Intel Xeon).", "RPBE single point on a slab in our DFT code, with a search for lower electronic states, 5 runs (125 to 189 atoms): 152 to 302 s each on 16 vCPUs (AMD EPYC, Intel Xeon).", "rev-vdW-DF2 single point on a slab in our DFT code, with a search for lower electronic states (125 atoms): 92 s on 16 vCPUs (AMD EPYC).", "r²SCAN+rVV10 single point on a slab in our DFT code, with a search for lower electronic states, 3 runs (205 to 237 atoms): 295 to 1,083 s each on 32 vCPUs (AMD EPYC, Intel Xeon).", "optB88-vdW single point on a slab in our DFT code, with a search for lower electronic states, 3 runs (205 to 237 atoms): 157 to 191 s each on 32 vCPUs (AMD EPYC, Intel Xeon).", "RPBE single point on a slab in our DFT code, with a search for lower electronic states, 3 runs (205 to 237 atoms): 106 to 260 s each on 32 vCPUs (Intel Xeon)."]}